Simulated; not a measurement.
{"material": "amorphous SiO₂/largely crystalline HfO₂ with an oxide layer of 75% Rb and 25% Ga", "family": "dipole layers between amorphous silica and largely crystalline hafnia", "design": {"dopant": "Ga", "codopant": "Rb", "share": 75}, "added_cations_1e14_per_cm2": {"Ga": 1.81, "Rb": 5.44}, "method": "Learned potentials made this structure. NEP89 quenched the two films, and PET-MAD relaxed them, and then, with every mass set to 25 u, melted the middle of the stack at 5000 K, held it at 3200 K for 4.5 ps, cooled it to 1400 K in 9 ps and then to 100 K, and relaxed it. r²SCAN at 500 eV (PAW, Γ point, dipole correction) then relaxed it for up to 12 steps, towards 0.12 eV/Å. Atoms tagged 0 stayed where the potentials put them, and those tagged 2 moved as one body. The undoped stacks' and crystalline oxides' values were calculated beforehand in the DFT code, with the same PAW files. A threshold shift is the vacuum step of a blank, which is the same stack with a layer of HfO₂, less this stack's.", "check_against_measurements": "This method missed its check: for six elements, differences between mean shifts were 0.32 V off, where 0.25 was allowed and predicting no change gives 0.44. That supports a large change's direction, and not its size. The other quantities are unchecked. No measured shift was compared for Ga. No measured shift was compared for Rb.", "limits": "There is no silicon channel, gate metal or fixed charge, and the layer was put at the interface by hand. The potentials have no explicit long-range electrostatics. PET-MAD's energies favour large dipoles more than r²SCAN's do, so it probably exaggerates differences between layers. The slab's free faces can set its gap. The melt's height is fixed by an assumed volume for each oxide, which the added thickness mostly repeats.", "note": "This is one small glass. Its step scatters from glass to glass by 0.6 to 1.2 V, depending on the layer, so only the mean of many is a prediction. A state's shares are as the DFT code divides it among the atoms, and another division would give other shares.", "zero_of_the_shifts": "The blank only adds HfO₂ to HfO₂, which should shift nothing, yet its vacuum step lies 0.26 ± 0.05 V from that of the stack with no layer, for an unknown cause. So the zero of these shifts is unsure by about that much, and those from the blank were mostly more negative than the measured ones.", "threshold_shift_of_all_cells_V": {"mean": -1.394, "standard_error": 0.114, "cells": 125, "mean_from_the_stack_with_no_layer": -1.127}, "r2SCAN": {"vacuum_step_hafnia_less_silica_eV": -1.098, "slab_gap_eV": 4.205, "highest_filled_state_shares": {"Si": 0.0, "O": 0.94, "Hf": 0.03, "Rb": 0.01, "Ga": 0.02}, "lowest_empty_state_shares": {"Si": 0.0, "O": 0.4, "Hf": 0.6, "Rb": 0.0, "Ga": 0.0}, "threshold_shift_V": -0.149, "largest_force_left_eV_per_angstrom": 0.073, "dopants": {"Ga": {"effective_coordination_number": 3.97, "oxygen_bond_angstrom": 1.841, "share_of_its_oxygens_on_Si": 0.25, "share_of_its_oxygens_on_Hf": 0.75}, "Rb": {"effective_coordination_number": 6.34, "oxygen_bond_angstrom": 2.951, "share_of_its_oxygens_on_Si": 0.56, "share_of_its_oxygens_on_Hf": 0.52}}, "Si_O_Si_bridges": 46, "oxygens_on_one_Si": 5, "O_O_bonds": 0}, "structure_from_the_learned_potentials": {"cell_angstrom": [10.5, 10.5, 29.0], "elements": "Si O O O O O O Si O Si O O Si O Si Si O O O O O O O Si O Si Si Si O Si O O Si O Si O O O Si Si O O O O O O Si Si O O O O O O Si Si O O O O O Si Si O O O O Si O Si O Si Hf O O Hf O O Hf Hf Hf O O Hf O O Hf O O O O O O Hf Hf O O Hf O O O O O O O O Hf O O Hf O O Hf Hf O O Hf O O O O O O Hf O Hf O O O Hf O O O Hf Hf Hf Hf O O O O O Hf Hf Rb Rb O O O Ga Rb Ga O Rb Rb O O Rb", "tags": "11101010101011101001100101010110001111101001011000011100110100110100000121111222111222112121221211121112111222122122121122212111121221212121222211111111111111", "positions_angstrom": [[7.209, 3.169, 13.359], [2.228, 10.182, 11.23], [6.854, 6.846, 12.836], [4.388, 4.452, 6.088], [2.727, 7.55, 11.553], [7.135, 4.186, 6.021], [1.944, 2.253, 11.872], [8.097, 5.47, 6.397], [7.563, 2.098, 12.113], [2.338, 1.19, 5.833], [6.288, 1.333, 9.839], [5.652, 2.505, 7.466], [5.53, 8.198, 9.579], [7.242, 5.292, 10.583], [9.885, 4.673, 13.305], [0.326, 8.301, 8.458], [9.484, 8.511, 9.339], [5.387, 7.601, 8.066], [7.51, 8.94, 6.999], [8.644, 0.436, 10.466], [5.638, 7.112, 10.703], [2.685, 3.723, 7.801], [7.8, 0.941, 7.59], [1.24, 3.532, 11.105], [9.202, 10.196, 5.444], [7.692, 1.818, 10.504], [0.176, 9.542, 5.775], [2.99, 6.019, 12.087], [9.549, 5.746, 5.696], [3.05, 1.15, 11.24], [8.547, 8.551, 11.666], [5.148, 8.707, 5.804], [6.307, 1.23, 8.237], [0.181, 9.492, 7.39], [2.707, 8.794, 10.505], [6.36, 4.387, 12.811], [9.381, 6.154, 12.819], [4.182, 9.063, 9.903], [7.439, 4.654, 9.121], [5.132, 10.328, 6.06], [8.664, 3.716, 13.881], [1.743, 5.409, 5.86], [5.978, 4.854, 8.302], [2.09, 4.916, 11.258], [0.517, 6.892, 7.667], [3.257, 1.657, 9.662], [6.108, 5.822, 11.715], [0.481, 6.482, 6.093], [0.49, 7.967, 5.308], [2.345, 2.781, 5.375], [3.814, 0.568, 5.515], [6.875, 9.143, 9.7], [1.639, 8.456, 9.358], [10.376, 3.818, 11.963], [2.765, 4.144, 6.23], [6.256, 7.944, 6.735], [8.02, 3.126, 9.558], [0.747, 7.69, 15.269], [8.501, 5.274, 7.972], [4.242, 1.039, 12.241], [6.557, 0.323, 5.398], [7.849, 10.387, 6.328], [8.39, 9.287, 10.234], [2.709, 6.059, 13.669], [1.267, 0.123, 5.203], [1.072, 2.974, 9.567], [5.297, 0.058, 7.686], [2.272, 2.344, 8.546], [1.971, 1.234, 7.416], [5.749, 4.013, 6.912], [7.004, 6.656, 6.117], [8.374, 7.439, 12.874], [10.062, 2.222, 23.362], [4.873, 0.744, 19.466], [4.778, 3.729, 19.832], [0.618, 5.519, 19.572], [1.908, 9.385, 17.956], [3.664, 3.971, 23.788], [2.222, 7.47, 22.267], [4.813, 5.719, 23.354], [3.465, 3.981, 18.15], [7.099, 9.165, 18.048], [4.302, 8.879, 18.745], [10.06, 5.721, 23.37], [6.062, 5.72, 21.77], [6.104, 0.469, 23.736], [0.982, 2.278, 19.63], [10.336, 3.722, 19.002], [8.913, 7.473, 23.797], [4.096, 5.936, 18.757], [8.916, 0.478, 23.796], [2.088, 0.416, 20.149], [8.914, 3.97, 23.792], [4.811, 9.217, 23.36], [0.762, 9.379, 19.644], [0.812, 9.215, 21.785], [2.443, 2.139, 18.173], [6.222, 2.325, 19.478], [8.548, 8.426, 14.118], [0.855, 3.973, 23.735], [7.347, 0.494, 20.093], [5.226, 3.081, 17.551], [6.785, 7.491, 20.118], [3.34, 9.218, 21.973], [9.375, 6.273, 19.505], [1.43, 6.003, 17.785], [1.816, 6.0, 15.492], [8.591, 2.223, 21.973], [0.856, 0.472, 23.735], [7.477, 7.472, 22.263], [7.29, 3.937, 20.13], [3.664, 7.47, 23.787], [10.063, 9.221, 23.372], [5.876, 5.465, 19.709], [8.59, 9.224, 21.986], [3.336, 5.72, 21.971], [8.628, 0.06, 18.024], [0.819, 2.22, 21.779], [2.122, 4.032, 20.089], [4.505, 0.586, 16.464], [0.81, 5.724, 21.783], [3.343, 2.219, 21.978], [6.105, 3.976, 23.735], [3.435, 0.304, 18.159], [3.665, 0.468, 23.791], [5.984, 9.418, 19.686], [9.494, 8.866, 18.948], [3.039, 4.487, 16.295], [10.231, 0.78, 19.073], [7.478, 0.473, 22.268], [1.739, 7.526, 20.006], [8.589, 5.723, 21.982], [6.104, 7.466, 23.731], [8.149, 7.296, 18.388], [7.475, 3.973, 22.263], [2.933, 7.472, 18.11], [4.811, 2.22, 23.367], [8.729, 7.026, 16.559], [6.065, 2.226, 21.784], [9.364, 10.064, 16.295], [0.854, 7.472, 23.745], [6.065, 9.216, 21.778], [2.226, 3.969, 22.262], [2.228, 0.469, 22.264], [8.811, 4.118, 16.817], [10.025, 0.687, 13.133], [4.492, 5.466, 11.936], [6.517, 2.35, 14.624], [7.293, 1.61, 17.621], [5.889, 1.827, 16.359], [6.222, 10.07, 13.134], [9.599, 8.323, 15.639], [6.844, 5.788, 18.06], [3.766, 3.252, 13.883], [2.824, 9.276, 14.369], [3.291, 7.313, 16.218], [0.421, 4.753, 14.523], [5.768, 6.17, 15.543]]}, "structure_after_r2SCAN": {"cell_angstrom": [10.5, 10.5, 29.0], "elements": "Si O O O O O O Si O Si O O Si O Si Si O O O O O O O Si O Si Si Si O Si O O Si O Si O O O Si Si O O O O O O Si Si O O O O O O Si Si O O O O O Si Si O O O O Si O Si O Si Hf O O Hf O O Hf Hf Hf O O Hf O O Hf O O O O O O Hf Hf O O Hf O O O O O O O O Hf O O Hf O O Hf Hf O O Hf O O O O O O Hf O Hf O O O Hf O O O Hf Hf Hf Hf O O O O O Hf Hf Rb Rb O O O Ga Rb Ga O Rb Rb O O Rb", "tags": "11101010101011101001100101010110001111101001011000011100110100110100000121111222111222112121221211121112111222122122121122212111121221212121222211111111111111", "positions_angstrom": [[7.338, 3.271, 13.178], [2.25, 10.188, 11.191], [6.94, 6.797, 12.805], [4.388, 4.452, 6.088], [2.799, 7.519, 11.432], [7.135, 4.186, 6.021], [1.98, 2.264, 11.822], [8.097, 5.47, 6.397], [7.756, 2.179, 11.997], [2.338, 1.19, 5.833], [6.33, 1.388, 9.835], [5.652, 2.505, 7.466], [5.566, 8.275, 9.546], [7.329, 5.363, 10.504], [9.983, 4.821, 13.133], [0.326, 8.301, 8.458], [9.473, 8.48, 9.313], [5.387, 7.601, 8.066], [7.51, 8.94, 6.999], [8.711, 0.464, 10.339], [5.817, 7.293, 10.741], [2.685, 3.723, 7.801], [7.8, 0.941, 7.59], [1.28, 3.531, 11.026], [9.202, 10.196, 5.444], [7.783, 1.849, 10.407], [0.176, 9.542, 5.775], [3.121, 5.967, 11.856], [9.549, 5.746, 5.696], [3.08, 1.152, 11.194], [8.46, 8.632, 11.58], [5.148, 8.707, 5.804], [6.307, 1.23, 8.237], [0.181, 9.492, 7.39], [2.736, 8.804, 10.453], [6.358, 4.399, 12.651], [9.507, 6.289, 12.59], [4.198, 9.105, 9.848], [7.455, 4.657, 9.083], [5.132, 10.328, 6.06], [8.716, 3.95, 13.728], [1.743, 5.409, 5.86], [5.978, 4.854, 8.302], [2.144, 4.901, 11.073], [0.517, 6.892, 7.667], [3.292, 1.674, 9.633], [6.184, 5.86, 11.606], [0.481, 6.482, 6.093], [0.49, 7.967, 5.308], [2.345, 2.781, 5.375], [3.814, 0.568, 5.515], [6.88, 9.267, 9.563], [1.644, 8.485, 9.328], [10.424, 3.88, 11.847], [2.765, 4.144, 6.23], [6.256, 7.944, 6.735], [8.072, 3.152, 9.464], [1.062, 7.891, 14.717], [8.501, 5.274, 7.972], [4.286, 1.023, 12.174], [6.557, 0.323, 5.398], [7.849, 10.387, 6.328], [8.383, 9.333, 10.135], [2.991, 5.922, 13.448], [1.267, 0.123, 5.203], [1.045, 2.916, 9.524], [5.297, 0.058, 7.686], [2.272, 2.344, 8.546], [1.971, 1.234, 7.416], [5.749, 4.013, 6.912], [7.004, 6.656, 6.117], [8.412, 7.488, 12.758], [10.439, 2.395, 22.946], [5.237, 0.901, 19.097], [5.147, 3.908, 19.493], [0.948, 5.723, 19.188], [2.248, 9.536, 17.562], [4.041, 4.144, 23.373], [2.598, 7.642, 21.851], [5.189, 5.892, 22.939], [3.802, 4.103, 17.845], [7.463, 9.31, 17.622], [4.656, 9.038, 18.369], [10.437, 5.894, 22.955], [6.439, 5.893, 21.354], [6.481, 0.642, 23.32], [1.304, 2.451, 19.222], [10.689, 3.924, 18.626], [9.289, 7.645, 23.382], [4.458, 6.088, 18.342], [9.292, 0.651, 23.381], [2.445, 0.578, 19.74], [9.29, 4.143, 23.376], [5.188, 9.39, 22.945], [1.11, 9.535, 19.246], [1.188, 9.388, 21.37], [2.763, 2.283, 17.783], [6.577, 2.49, 19.119], [8.613, 8.461, 14.007], [1.232, 4.146, 23.319], [7.723, 0.646, 19.688], [5.555, 3.235, 17.205], [7.15, 7.658, 19.717], [3.716, 9.391, 21.557], [9.723, 6.495, 19.203], [1.674, 6.31, 17.402], [2.021, 6.169, 15.198], [8.968, 2.395, 21.557], [1.232, 0.644, 23.32], [7.854, 7.644, 21.848], [7.663, 4.111, 19.701], [4.04, 7.642, 23.372], [10.44, 9.394, 22.957], [6.244, 5.647, 19.299], [8.967, 9.396, 21.57], [3.713, 5.893, 21.556], [8.986, 0.217, 17.624], [1.195, 2.393, 21.364], [2.487, 4.207, 19.665], [4.777, 0.704, 16.145], [1.187, 5.897, 21.368], [3.719, 2.391, 21.563], [6.482, 4.149, 23.32], [3.75, 0.446, 17.852], [4.041, 0.64, 23.376], [6.357, 9.577, 19.272], [9.833, 9.058, 18.573], [3.252, 4.654, 16.048], [10.592, 0.954, 18.649], [7.855, 0.645, 21.853], [2.12, 7.701, 19.626], [8.966, 5.896, 21.567], [6.48, 7.639, 23.316], [8.534, 7.459, 17.998], [7.852, 4.146, 21.848], [3.292, 7.631, 17.728], [5.188, 2.392, 22.952], [9.342, 7.074, 16.293], [6.442, 2.399, 21.369], [9.74, 10.216, 15.897], [1.231, 7.645, 23.329], [6.442, 9.388, 21.363], [2.603, 4.142, 21.847], [2.604, 0.641, 21.849], [9.087, 4.242, 16.522], [10.17, 0.581, 12.975], [4.586, 5.425, 11.494], [6.701, 2.384, 14.384], [7.621, 1.746, 17.267], [6.167, 1.909, 16.085], [6.344, 10.15, 13.076], [9.948, 8.449, 15.287], [7.202, 5.98, 17.644], [3.878, 3.211, 13.782], [3.038, 9.617, 14.227], [3.559, 7.471, 15.827], [0.544, 4.928, 14.324], [5.841, 6.023, 15.271]]}, "run_times": ["melt and quench of 2 cells with the learned potential PET-MAD, 64 runs (158 atoms): 2,617 to 5,335 s each on 4 vCPUs (AMD EPYC, Intel Xeon).", "r²SCAN relaxation, 125 runs (158 atoms): 124 to 1,173 s each on 16 vCPUs (AMD EPYC, Intel Xeon).", "HSE06 single point, 4 runs (158 atoms): 615 to 832 s each on 16 vCPUs (Intel Xeon)."]}